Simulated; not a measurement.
{"formula": "CeIrSi3", "space_group": "I4mm", "property": "altermagnetism and spin splitting", "method": {"name": "r²SCAN", "program": "dft", "known_error": "Its classing of a given order agreed with a second analysis for all 137 antiferromagnets in our tests, so it is as sure as the calculated order and structure."}, "notes": ["In the calculated order, spins are opposed in half of the Ce–Ce pairs at 4.24 Å and in half at 5.75 Å. The real crystal's pattern can be another.", "The values leave out spin–orbit coupling.", "The remaining notes are on the crystal's structure and ground state.", "r²SCAN leaves the 4f electron of trivalent Ce at the Fermi level, which can make an insulator a metal. A partly filled 4f shell has several states in r²SCAN, and a calculation can end in one that is up to 0.1 eV per atom above the lowest.", "r²SCAN can give a metal moments that are too large, or that the real one lacks, and can choose the wrong order."], "values": {"is_altermagnet": false, "largest_spin_moment_within_a_sphere_μB": 0.82}, "structure": {"cell": {"a": 4.238, "c": 9.822}, "sites": [["Ce", "2a", 0, 0, 0], ["Ir", "2a", 0, 0, 0.3423], ["Si", "2a", 0, 0, 0.5828], ["Si", "4b", 0, 0.5, 0.2335]], "relaxed_in": "r²SCAN", "starting_structure": "a calculated one from the Materials Project"}, "ground_state": {"method": "r²SCAN", "program": "dft", "energy_above_hull_meV_per_atom": 0, "magnetic_order": "antiferromagnetic"}, "notes_on_the_results": {"notes": ["It isn't an altermagnet, since a translation takes one spin's atoms to the other's, which makes the two spins' bands the same at every k-point. None of the orders that were searched is one."]}}